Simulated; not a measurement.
{"material": "amorphous Ti₇₅La₂₅ oxide", "family": "optical oxide films and glasses", "design": {"base": "Ti", "second": "La", "second_percent": 25, "third": null, "third_percent": 0, "fourth": null, "fourth_percent": 0}, "nominal_atomic_percent": {"La": 8.7, "O": 65.22, "Ti": 26.09}, "method": "One cell of this glass, which learned potentials quenched from the melt and DFT then relaxed. One cell's values scatter about the glass's. Springs kept the hot anions from pairing. So fast a quench leaves more disorder than a real glass has, and the composition may really crystallise or unmix. VASP then calculated the cells in r²SCAN+rVV10 at one k-point, without spin. A cell counts as relaxed if no force is over 0.15 eV/Å. A learned potential proposes how the ions follow a strain or a field, and directions in which it slides are pinned. That can leave one cell's modulus a fifth too high. The moduli are Voigt's averages, an upper bound. Neighbours are counted within 1.32 times the cation's usual distance to its three nearest anions, and their means are over the cations. The mean bond length averages each kind of bond's median. The formation energy is from the elements' crystals and molecules, whose runs had their own cutoff and k-meshes, with no correction. The electrons' responses are plain r²SCAN's. The spectrum is of independent electrons on a finer mesh, with the empty bands raised by HSE06's shift. Tauc's line is fitted where α is 30,000 to 200,000 per cm, and no gap is given where it ends well below the cells' lowest transitions. The index is at 633 nm, from ε∞ in a finite field, with that spectrum's dispersion.", "check_against_measurements": {"summary": "Against measurements on dense films and bulk glasses of oxides and oxynitrides, this method's mean error, and its root-mean-square error in a change, were: density 1% low and 5% (45 cases); Young's modulus 18% low and 21% (29 cases); index 1% high and 3% (34 cases); dielectric constant κ 3% low and 37% (76 cases); Tauc gap 13% low and 23% (31 cases, and 1 with no value). Over amorphous materials of all sorts, they were 1% high and 2% for 50 bond lengths, and 1% high and 13% for 53 coordination numbers. No formation energy or thermal conductivity was compared.", "properties": {"density": {"bar": "met", "least_change_taken_as_resolved": "12%"}, "Young's modulus": {"bar": "missed, with an error in a change of 21% (23% among films), against a bar of 11% and 64% for predicting no change", "least_change_taken_as_resolved": "26%"}, "refractive index": {"bar": "missed, with an error in a change of 4.1% among films, against a bar of 3.5% and 19% for predicting no change", "least_change_taken_as_resolved": "7%"}, "dielectric constant κ": {"bar": "missed, with an error in a change of 37% (45% among films), against a bar of 15% and 90% for predicting no change", "least_change_taken_as_resolved": "57%"}, "Tauc gap": {"bar": "missed, with an error in a change of 23%, against a bar of 9% and 39% for predicting no change", "least_change_taken_as_resolved": "26%"}, "mean bond length": {"bar": "missed, with an error in a change of 2.7% among films, against a bar of 2% and 22% for predicting no change", "least_change_taken_as_resolved": "4%"}, "mean coordination number": {"bar": "missed, with an error in a change of 13% (15% among films), against a bar of 10% and 69% for predicting no change", "least_change_taken_as_resolved": "17%"}}}, "atoms_in_the_cell": {"La": 10, "O": 67, "Ti": 26}, "density_g_per_cm3": 4.781, "youngs_modulus_gpa": 94.699, "mean_coordination": 6.139, "mean_bond_length_angstrom": 2.125, "formation_energy_ev_per_atom": -3.474, "bulk_modulus_gpa": 93.411, "shear_modulus_gpa": 35.573, "failures": [], "structure_from_the_learned_potential": {"cubic_cell_side_angstrom": 10.87, "positions_angstrom": {"La": [[2.05, 0.143, 3.171], [10.728, 2.096, 7.331], [2.904, 0.379, 9.802], [7.543, 0.921, 9.589], [5.55, 4.919, 10.601], [7.351, 6.475, 6.77], [5.131, 8.594, 4.011], [9.897, 8.663, 8.73], [9.864, 9.638, 1.458], [4.583, 0.516, 6.344]], "O": [[3.179, 3.906, 3.02], [8.59, 9.464, 3.611], [5.222, 7.766, 6.704], [7.366, 3.204, 10.593], [8.527, 8.643, 6.399], [6.47, 0.142, 7.718], [1.915, 6.716, 6.662], [5.295, 7.296, 10.343], [1.571, 0.378, 6.951], [10.004, 6.741, 7.498], [9.171, 10.79, 8.0], [1.012, 2.475, 3.388], [5.944, 8.704, 1.463], [8.019, 1.94, 3.375], [6.781, 6.942, 4.253], [3.641, 7.066, 8.46], [3.992, 1.853, 8.151], [6.933, 8.163, 8.671], [7.847, 4.583, 5.054], [3.384, 7.713, 2.451], [3.486, 2.632, 5.626], [9.642, 2.267, 9.562], [4.551, 4.939, 6.77], [3.771, 4.345, 9.101], [9.627, 2.316, 1.421], [5.794, 9.985, 10.22], [8.457, 9.513, 10.489], [3.834, 9.789, 7.854], [4.754, 1.363, 0.226], [6.068, 2.18, 5.125], [10.473, 0.376, 3.175], [9.739, 2.882, 5.083], [7.854, 4.746, 2.127], [1.454, 2.412, 9.579], [1.11, 9.033, 2.273], [7.289, 5.162, 8.721], [0.319, 9.153, 5.498], [3.118, 9.774, 5.145], [10.332, 7.035, 1.831], [7.285, 0.83, 1.074], [3.736, 6.701, 4.691], [10.319, 4.458, 2.909], [8.473, 0.755, 5.546], [10.011, 4.253, 7.907], [0.387, 4.923, 5.57], [0.58, 8.074, 10.665], [5.177, 4.692, 4.243], [9.525, 5.015, 10.519], [3.8, 10.05, 1.427], [1.719, 5.869, 2.736], [2.719, 6.771, 0.335], [5.763, 3.113, 2.018], [3.441, 3.951, 0.499], [6.511, 10.09, 5.307], [5.983, 10.699, 3.016], [7.975, 2.705, 7.363], [3.31, 8.898, 10.12], [5.245, 5.983, 2.089], [0.219, 0.263, 10.825], [9.484, 6.746, 4.629], [7.914, 6.981, 0.509], [4.012, 1.494, 3.186], [2.268, 1.55, 1.166], [1.321, 8.82, 8.257], [0.905, 3.892, 0.672], [1.753, 3.819, 7.55], [1.302, 5.752, 9.213]], "Ti": [[7.824, 2.716, 5.604], [9.599, 8.48, 4.915], [4.152, 8.166, 0.807], [9.812, 4.855, 4.613], [9.123, 5.807, 1.187], [6.578, 5.426, 3.371], [8.697, 4.09, 9.161], [3.832, 2.421, 1.447], [10.045, 2.086, 3.25], [4.552, 2.932, 4.224], [3.508, 3.469, 7.413], [7.445, 2.624, 1.56], [0.052, 2.038, 0.014], [3.75, 6.522, 6.592], [3.646, 5.807, 3.137], [2.03, 7.54, 9.564], [7.498, 0.12, 3.937], [7.828, 10.399, 6.747], [4.868, 8.439, 8.575], [0.546, 5.624, 7.325], [2.116, 4.164, 9.903], [1.289, 4.049, 2.43], [5.534, 10.663, 1.148], [6.948, 8.368, 10.566], [1.313, 7.391, 1.586], [1.829, 9.555, 6.559]]}}, "structure_relaxed_by_dft": {"cubic_cell_side_angstrom": 10.877, "positions_angstrom": {"La": [[2.037, 0.146, 3.15], [10.727, 2.099, 7.34], [2.888, 0.379, 9.793], [7.534, 0.926, 9.576], [5.581, 4.915, 10.643], [7.317, 6.485, 6.777], [5.106, 8.615, 4.008], [9.918, 8.702, 8.707], [9.874, 9.594, 1.452], [4.587, 0.547, 6.351]], "O": [[3.183, 3.905, 3.018], [8.627, 9.457, 3.644], [5.214, 7.79, 6.689], [7.381, 3.199, 10.591], [8.522, 8.647, 6.406], [6.456, 0.09, 7.729], [1.916, 6.714, 6.694], [5.291, 7.288, 10.35], [1.584, 0.411, 6.991], [10.018, 6.753, 7.5], [9.168, 10.821, 7.981], [1.005, 2.478, 3.387], [5.965, 8.7, 1.442], [8.018, 1.924, 3.357], [6.763, 6.961, 4.261], [3.64, 7.1, 8.46], [4.019, 1.886, 8.173], [6.913, 8.146, 8.673], [7.85, 4.592, 5.065], [3.389, 7.699, 2.443], [3.495, 2.662, 5.651], [9.647, 2.258, 9.56], [4.591, 4.972, 6.783], [3.785, 4.384, 9.12], [9.633, 2.341, 1.415], [5.789, 9.965, 10.212], [8.459, 9.5, 10.482], [3.807, 9.808, 7.843], [4.742, 1.329, 0.219], [6.071, 2.198, 5.119], [10.461, 0.375, 3.157], [9.727, 2.878, 5.076], [7.854, 4.733, 2.136], [1.445, 2.393, 9.571], [1.111, 9.023, 2.29], [7.309, 5.176, 8.745], [0.321, 9.175, 5.564], [3.123, 9.822, 5.145], [10.338, 7.036, 1.833], [7.278, 0.84, 1.044], [3.718, 6.697, 4.694], [10.33, 4.467, 2.906], [8.452, 0.774, 5.551], [10.04, 4.254, 7.94], [0.387, 4.896, 5.587], [0.581, 8.08, 10.678], [5.185, 4.694, 4.237], [9.534, 5.008, 10.544], [3.818, 10.039, 1.471], [1.731, 5.859, 2.705], [2.72, 6.78, 0.322], [5.766, 3.119, 1.975], [3.443, 3.932, 0.494], [6.509, 10.112, 5.295], [6.024, 10.685, 2.988], [7.96, 2.723, 7.384], [3.32, 8.908, 10.132], [5.251, 5.981, 2.092], [0.206, 0.254, 10.85], [9.499, 6.741, 4.64], [7.91, 6.96, 0.527], [4.015, 1.5, 3.195], [2.267, 1.548, 1.165], [1.335, 8.846, 8.283], [0.911, 3.89, 0.65], [1.781, 3.844, 7.595], [1.302, 5.759, 9.226]], "Ti": [[7.818, 2.724, 5.618], [9.626, 8.477, 4.946], [4.155, 8.163, 0.802], [9.821, 4.854, 4.62], [9.133, 5.792, 1.205], [6.593, 5.437, 3.386], [8.701, 4.091, 9.176], [3.84, 2.413, 1.438], [10.048, 2.089, 3.239], [4.541, 2.942, 4.23], [3.539, 3.501, 7.441], [7.456, 2.62, 1.556], [0.045, 2.031, 10.877], [3.757, 6.54, 6.595], [3.656, 5.802, 3.134], [2.03, 7.54, 9.565], [7.526, 0.103, 3.933], [7.821, 10.403, 6.743], [4.871, 8.472, 8.593], [0.544, 5.624, 7.333], [2.111, 4.164, 9.889], [1.298, 4.044, 2.412], [5.543, 10.659, 1.137], [6.96, 8.351, 10.575], [1.32, 7.391, 1.581], [1.86, 9.6, 6.591]]}}, "run_times": ["melt and quench on the learned potential PET-MAD-S 1.6 (with VASP's single points, to correct its pressure), 6 runs (98 to 103 atoms): 4,573 to 11,417 s each on 4 vCPUs (AMD EPYC, Intel Xeon).", "r²SCAN+rVV10 relaxation in VASP, 6 runs (98 to 103 atoms): 588 to 1,511 s each on 16 vCPUs (AMD EPYC).", "r²SCAN response to a field in VASP, 4 runs (98 to 103 atoms): 1,563 to 3,011 s each on 16 vCPUs (AMD EPYC, Intel Xeon).", "r²SCAN+rVV10 force constants in VASP, 4 runs (98 to 103 atoms): 1,050 to 1,510 s each on 16 vCPUs (AMD EPYC, Intel Xeon).", "r²SCAN+rVV10 elastic constants in VASP, 5 runs (98 to 103 atoms): 1,342 to 2,448 s each on 16 vCPUs (AMD EPYC, Intel Xeon).", "HSE06 levels in VASP, 4 runs (98 to 103 atoms): 226 to 562 s each on 16 vCPUs (AMD EPYC, Intel Xeon).", "r²SCAN optical spectrum in VASP, 4 runs (98 to 103 atoms): 1,031 to 1,670 s each on 16 vCPUs (AMD EPYC).", "r²SCAN+rVV10 elastic constants in VASP, with no result: 3,242 s on 16 vCPUs (AMD EPYC)."]}